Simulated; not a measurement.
{"formula": "LuV0.25P0.75O4", "space_group": "I4_1/amd", "property": "random alloy", "of": {"alloy": "LuV1-xPxO4", "x": 0.75}, "method": {"name": "r²SCAN on a special quasirandom cell of 96 atoms, at 0 K and without the entropy of mixing; the gap is HSE06's without spin–orbit coupling, self-consistent on one k-point, plus what a dense mesh adds in the end members, and with degenerate band edges averaged", "program": "The DFT code, and icet 4.0 for the arrangement"}, "notes": ["In our tests two codes' mixing energies differed by up to 1.3 meV per atom, which here would be 0.04 eV in the interaction parameter.", "The cell holds only 4 V atoms, so it is a rough stand-in for a random alloy.", "The distances are means over each shared site's 4 nearest atoms."], "caution": "Some of these results are doubtful; see the notes after them.", "structure": {"origin_choice": 2, "cell": {"a": 6.853, "c": 6.021}, "sites": [["Lu", "4a", 0, 0.75, 0.125], [{"V": 0.25, "P": 0.75}, "4b", 0, 0.25, 0.375], ["O", "16h", 0, 0.0709, 0.2094]], "relaxed_in": "r²SCAN", "starting_structure": "one between the relaxed LuVO4 and LuPO4, both begun in the structure of LuVO4, which is a measured one from the Crystallography Open Database"}, "values": {"band_gap_eV": 5.01, "band_gap_with_spin_orbit_eV": 5.01, "gap_type": null, "bowing_at_this_x_eV": null, "end_members_gaps_in_this_structure_eV": {"LuVO4": 4.48, "LuPO4": 8.03}, "mixing_energy_meV_per_atom": 3.6, "interaction_parameter_eV_per_shared_site": 0.115, "formation_energy_eV_per_atom": -3.254, "density_g_per_cm3": 6.46, "volume_Å3_per_atom": 11.78, "volume_above_vegards_law_percent": 0.1, "mean_nearest_neighbour_distances_Å": {"V–O": 1.7, "P–O": 1.54}}, "ground_state": {"method": "r²SCAN", "program": "dft", "energy_above_hull_meV_per_atom": 4}, "notes_on_the_results": {"notes": ["The conduction bottom has only 31% of its weight at Γ, unlike an end member's, so the gap counts as neither direct nor indirect. It may be narrower in a larger cell.", "The bowing has no value, since a band edge is unlike the end members'. Taken as they stand, the gaps would give 11.35 eV.", "The structure is the supercell's average, in LuVO4's symmetry, and the atoms lie up to 0.14 Å from its sites. A learned potential took the relaxation's first steps, and DFT finished it.", "The formation energy is relative to hcp Lu (ferromagnetic in r²SCAN, unlike the real metal; the moments lower that metal by about 25 meV per Lu atom), black P (measured enthalpies usually start from red P or else from white P, which lies higher), bcc V and O₂ molecules."], "on_the_method": {"known_error": "In our tests on 35 oxides of early transition metals to which it gave over 4 eV, HSE06's gap was always wider than the measured one, mostly an edge of absorption, by 1.0 eV on average."}}, "run_times": {"this_property": ["r²SCAN single point, 2 runs (12 atoms): 7 s (4×4×4 k-mesh, spin-polarised) and 7 s (256 k-points) on 4 vCPUs.", "r²SCAN relaxation (12 atoms, 4×4×4 k-mesh, 5 steps): 8 s on 4 vCPUs (AMD EPYC 9R45).", "r²SCAN single point with band energies, 2 runs (12 atoms, 4×4×4 k-mesh): 4 s (bands at 4 k-points) and 6 s (bands at 60 k-points) on 4 vCPUs (AMD EPYC).", "The learned potential PET-MAD, first guess at the structure, which DFT may not use (12 atoms): 13 s on 4 vCPUs (AMD EPYC).", "r²SCAN single point, 4 runs (12 atoms): from 6 s (4×4×4 k-mesh) to 10 s (256 k-points) on 4 vCPUs (AMD EPYC), summing to 31 s.", "r²SCAN relaxation (12 atoms, 4×4×4 k-mesh, 5 steps): 9 s on 4 vCPUs (AMD EPYC).", "r²SCAN relaxation (96 atoms, 2×2×2 k-mesh, 4 steps): 44 s on 16 vCPUs (AMD EPYC).", "r²SCAN single point with band energies, 4 runs (12 atoms): from 5 s (2×2×2 k-mesh, bands at 3 k-points) to 9 s (4×4×4 k-mesh, bands at 50 k-points) on 4 vCPUs (AMD EPYC), summing to 25 s.", "r²SCAN single point with band energies (96 atoms, 1 k-point, bands at 4 k-points): 21 s on 16 vCPUs (AMD EPYC).", "The learned potential PET-MAD, relaxations of the shaken end members, with the choice of their supercell (96 atoms): 52 s on 4 vCPUs (AMD EPYC).", "HSE06 single point with band energies, 4 runs (12 atoms, bands at 3 k-points): from 11 s (32 k-points) to 16 s (2×2×2 k-mesh) on 16 vCPUs (AMD EPYC), summing to 54 s.", "icet and the learned potential PET-MAD, search for a special quasirandom structure, and its relaxation to start DFT from (96 atoms): 33 s on 4 vCPUs (Intel Xeon).", "r²SCAN+SOC single point with band energies, 2 runs (12 atoms, 2×2×2 k-mesh, bands at 3 k-points): 8 to 11 s each on 4 vCPUs (AMD EPYC).", "HSE06 single point with unfolded bands (96 atoms, 1 k-point, bands at 3 k-points): 18 min on 16 vCPUs (AMD EPYC).", "Together these used 5.6 vCPU-hours.", "Its runs, timed or not, include those on its pure end members."]}}